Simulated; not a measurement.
{"formula": "Mg2FeRh5B2", "space_group": "P4/mbm", "property": "magnetic moments under pressure", "method": {"name": "r²SCAN, from cells of slightly less and more volume with the shape and atoms relaxed, at 0 K", "program": "dft", "known_error": "In our tests of r²SCAN on three strongly magnetic metals, the net moment's fall with pressure was within 12% of the measured one in two of them, but three times too small in YFe₂, and in 29 crystals whose d ln m/d ln V was 1 or more, another meta-GGA found no magnetic order in half, and typically differed by a factor of two in the rest."}, "notes": ["The remaining notes are on the crystal's structure and ground state.", "r²SCAN can give a metal moments that are too large, or that the real one lacks, and can choose the wrong order."], "caution": "The crystal's structure or ground state is in some doubt; see the notes after the results.", "values": {"log_moment_slope_with_log_volume": 0.46, "hydrostatic_bulk_modulus_GPa": 198}, "structure": {"cell": {"a": 9.322, "c": 2.909}, "sites": [["Mg", "4g", 0.1763, 0.6763, 0], ["Fe", "2a", 0, 0, 0], ["Rh", "2c", 0, 0.5, 0.5], ["Rh", "8j", 0.0708, 0.2152, 0.5], ["B", "4g", 0.3741, 0.8741, 0]], "relaxed_in": "r²SCAN", "starting_structure": "a calculated one from the Alexandria database"}, "ground_state": {"method": "r²SCAN", "program": "dft", "energy_above_hull_meV_per_atom": 0, "magnetic_order": "antiferromagnetic", "kind_of_order_is_decided_in_this_method": false}, "notes_on_the_results": {"notes": ["With 2% less and more volume (steps of 0.02 in ln V), and the shape and atoms relaxed, in the same magnetic order, the pressure changes by +4.16 and −3.77 GPa, which is a bulk modulus of 198 GPa. Each 1% of volume changes a by 0.36% and c by 0.28%.", "The integral of the spin density's size, which is 0.48 μB per atom, changes by −0.92% when squeezed and by +0.90% when stretched, so d ln m/d ln V is 0.46.", "The remaining notes are on the crystal's structure and ground state.", "The magnetic order is undecided, since the lowest states are too close to rank with confidence."]}, "run_times": {"this_property": ["r²SCAN relaxation in a fixed cell, 6 runs (40 atoms, 180 k-points, spin-polarised): from 97 s (2 steps) to 4.0 min (4 steps) on 16 vCPUs (Intel Xeon), summing to 19 min."]}}